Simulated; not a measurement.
{"formula": "ZrNi4Ru", "space_group": "F-43m", "property": "electric field gradients and quadrupole couplings", "method": {"name": "r²SCAN", "program": "our DFT code", "known_error": "In our tests on 74 crystals, none a known magnet or with a U, 83 quadrupole couplings lay typically 10% from the measured ones, but small ones can be far off, and in four salts with nearly degenerate d orbitals Fe's Mössbauer splittings were mostly 1.6 to 3 times too large."}, "notes": ["The gradients are for atoms at rest. Vzz is the tensor's principal value of largest size. A coupling is the size of eQVzz/h, for the isotope's tabulated quadrupole moment Q (Stone, IAEA, INDC(NDS)-0833, 2021).", "The gradient at Ni is less sure than the known error says. In our repeats of gradients over 0.3 × 10²¹ V/m² that passed our other checks, our DFT code's and VASP's sizes differed by over a quarter at 17 of 48 sites of Ni and 12 of 44 of Ir, against 4% of all others.", "The gradients are those of the magnetic state, whose order, uneven filling of the orbitals or slight distortion can give a site a gradient or an asymmetry that the structure's symmetry forbids. Where it makes a site's atoms differ, the largest is given. An NQR line leaves out the hyperfine field of that order, which would split it.", "The remaining notes are on the crystal's structure and ground state.", "r²SCAN can give a metal moments that are too large, or that the real one lacks, and can choose the wrong order."], "caution": "The crystal's structure or ground state is in some doubt; see the notes after the results.", "structure": {"cell": {"a": 6.721}, "sites": [["Zr", "4a", 0, 0, 0], ["Ni", "16e", 0.6238, 0.6238, 0.6238], ["Ru", "4c", 0.25, 0.25, 0.25]], "relaxed_in": "r²SCAN", "starting_structure": "a calculated one from the Alexandria database"}, "values": {"sites": {"Zr": {"Vzz_1e21_V_per_m2": 0.0}, "Ni": {"Vzz_1e21_V_per_m2": 0.2, "asymmetry": 0.0, "Vzz_axis": "along ⟨111⟩", "isotope": "61Ni", "quadrupole_coupling_size_MHz": 0.776, "highest_NQR_line_MHz": 0.388}, "Ru": {"Vzz_1e21_V_per_m2": 0.0}}}, "ground_state": {"method": "r²SCAN", "program": "our DFT code", "energy_above_hull_meV_per_atom": 57, "magnetic_order": "ferromagnetic"}, "notes_on_the_results": {"notes": ["Among the atoms of Ni, Vzz lies along 4 different directions.", "By Löwdin's projections, Ni's d orbitals hold 8.79 electrons, and dxy + dx²−y² − (dxz + dyz)/2 − dz² is +0.07, with z along the axis of Vzz. These counts move charge from anions to cations, so they compare only between sites with like neighbours, and to about 0.03 electron. A positive imbalance makes Vzz more positive, but uneven p orbitals, which aren't counted, often outweigh it.", "The remaining notes are on the crystal's structure and ground state.", "The ground state leaves out spin–orbit coupling, which is strong on Ru, and can change or remove the moments, and with them the order and any gap."]}, "run_times": {"this_property": ["Our DFT code, r²SCAN single point with electric field gradients, 2 runs (6 atoms, spin-polarised): 1.7 min (14×14×14 k-mesh) and 2.6 min (17×17×17 k-mesh) on 4 vCPUs (Intel Xeon).", "Our DFT code, r²SCAN single point (6 atoms, 11×11×11 k-mesh, spin-polarised): 44 s on 4 vCPUs (Intel Xeon).", "Together these used 20 vCPU-minutes."]}}